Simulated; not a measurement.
{"formula": "CrZrSbO6", "space_group": "P4_2nm", "property": "refractive index and optical absorption", "method": {"name": "r²SCAN+U by independent particles, moved to HSE06's gap, without excitons, local fields, phonons or spin–orbit coupling", "program": "dft", "known_error": "We have no test on magnets, and in our tests on 54 other crystals with direct gaps over 1.2 eV, it missed the refractive index measured below the gap by 3% on average."}, "notes": ["In a magnet one shift for all transitions is crude, and those within an ion's own shell, which colour many such crystals, are missing. If p, d or f levels of Sb form a band edge, spin–orbit coupling mixes them, which can brighten a weak or forbidden transition, though not one that parity forbids.", "The onsets share the error of HSE06's gap. In our tests on 44 magnetic insulators of 3d metals, HSE06 missed the measured gap, mostly an edge of absorption, by 0.7 eV on average, and was usually too wide.", "The remaining notes are on the crystal's structure and ground state.", "In our tests on oxides, the gap in r²SCAN with a U missed measured ones by 0.5 eV on average, and was about as often too wide as too narrow.", "r²SCAN+U can choose the wrong magnetic order, or give one to a crystal that really has none."], "values": {"refractive_index_at_long_wavelengths": 2.04, "electronic_permittivity": 4.17, "refractive_index_at_589_nm": 2.08, "refractive_index_at_589_nm_by_polarisation": {"across c": 2.04, "along c": 2.17}, "birefringence_at_long_wavelengths": 0.127, "birefringence_at_589_nm": 0.134, "abbe_number": 35, "onset_of_direct_absorption_at_1_per_μm_eV": 4.53, "onset_above_band_gap_eV": 0.27, "onset_of_direct_absorption_at_10_per_μm_eV": 5.71, "direct_absorption_at_589_nm_per_μm": 0, "efficiency_of_an_ideal_solar_cell_0.5_μm_thick_by_direct_absorption_percent": 0.0}, "structure": {"cell": {"a": 4.709, "c": 9.357}, "sites": [["Cr", "2a", 0, 0, 0], ["Zr", "2a", 0, 0, 0.3304], ["Sb", "2a", 0, 0, 0.6658], ["O", "4c", 0.186, 0.186, 0.832], ["O", "4c", 0.1981, 0.1981, 0.5068], ["O", "4c", 0.2007, 0.2007, 0.1618]], "relaxed_in": "r²SCAN+U (U = 1 eV on Cr)", "starting_structure": "a calculated one from the Alexandria database"}, "ground_state": {"method": "r²SCAN+U", "program": "dft", "energy_above_hull_meV_per_atom": 43, "magnetic_order": "antiferromagnetic"}, "notes_on_the_results": {"notes": ["Every transition is moved up by 1.33 eV, which makes the least direct gap 4.26 eV, as in HSE06. That is also its band gap.", "The transition across r²SCAN+U's least direct gap is forbidden or nearly so: its Kane energy 2|p|²/m is under 0.01 eV. The first transition at that point whose mean Kane energy is 1 eV or more lies 1.73 eV higher.", "The polarisations' onsets lie close together: their spread, from where one reaches 1 per μm to where all do, is 0.07 eV.", "Up to 11 eV, the mean ε₂, smoothed, has peaks of 0.62 at 5.2 eV, 6.4 at 7.5 eV and 4.2 at 10.7 eV."]}, "run_times": {"this_property": ["HSE06 single point with band energies (36 atoms, 32 k-points, bands at 3 k-points, spin-polarised): 2.0 min on 32 vCPUs (AMD EPYC).", "r²SCAN+U single point with independent-particle optics, 2 runs (36 atoms, 100 k-points, spin-polarised): 46 s (1 k-point for the optics, 93 empty bands) and 23 min (135 empty bands) on 16 vCPUs (AMD EPYC).", "Together these used 7.4 vCPU-hours."]}}